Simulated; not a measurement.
{"formula": "Ni2SiO4", "space_group": "Fd-3m", "property": "relaxed structure and ground state", "method": {"name": "LAK", "program": "VASP 6.6.1", "in_general": "The crystal is relaxed with density functional theory in VASP, a plane-wave PAW code, using LAK, a meta-GGA functional, with spin. DFT starts from a learned potential's guess (PET-MAD or PET-OMat) where that lies near the starting structure, and from the starting structure too where the guess goes far. A few collinear magnetic orders are tried wherever a moment survives, and the relaxation keeps the starting symmetry unless such an order lowers it. All this is at 0 K, for perfectly ordered crystals, without zero-point energy, spin–orbit coupling, a Hubbard U or long-range dispersion forces. VASP gives the energies, forces and stresses, and our own optimiser moves the atoms and the cell, with the stress corrected for the finite cutoff."}, "caution": "Some of these results are doubtful; see the notes after them.", "values": {"volume_Å3_per_atom": 9.53, "density_g_per_cm3": 5.21, "formation_energy_eV_per_atom": -2.094, "band_gap_eV": 2.81, "least_direct_gap_eV": 3.02, "magnetic_order": "ferromagnetic", "net_spin_moment_μB_per_formula_unit": 4.0, "largest_atomic_spin_moment_μB": 1.7}, "structure": {"origin_choice": 2, "cell": {"a": 8.111}, "sites": [["Ni", "16c", 0, 0, 0], ["Si", "8b", 0.375, 0.375, 0.375], ["O", "32e", 0.2571, 0.2571, 0.2571]], "relaxed_in": "LAK", "starting_structure": "a measured one from the Crystallography Open Database", "before_relaxation": {"space_group": "Fd-3m", "origin_choice": 2, "cell": {"a": 8.045}, "sites": [["Ni", "16c", 0, 0, 0], ["Si", "8b", 0.375, 0.375, 0.375], ["O", "32e", 0.2561, 0.2561, 0.2561]]}}, "measured": ["Measured at 293 K: a = 8.045 Å (Yamanaka, Physics and Chemistry of Minerals, 1986; COD 9005817). That crystal was made under high pressure. The relaxed volume is 2.5% larger. In the measured cell, the relaxed fractional coordinates put every atom within 0.02 Å of its measured place."], "notes_on_the_results": {"notes": ["Relaxed Ni₂SiO₄: space group Fd-3m, 14 atoms in the primitive cell, 9.53 Å³ per atom, 5.21 g/cm³", "Neighbours: Ni has 6 O at 2.09 Å [NiO₆ octahedron, angles 87 to 93°]. Si has 4 O at 1.66 Å [SiO₄ tetrahedron]. O has 1 Si at 1.66 Å and 3 Ni at 2.09 Å. The shortest Ni–Ni distance is 2.87 Å, Ni–Si 3.36 Å and Si–Si 3.51 Å.", "Formation energy: −2.094 eV per atom, from ferromagnetic fcc Ni (space group Fm-3m), Si (space group Fd-3m) and O₂ molecules.", "Magnetism: undecided, since the lowest states are too close to rank with confidence. One has opposed spins and no net moment, and the results here are for another, which is ferromagnetic, with a net moment of 4.00 μB per formula unit (μ₀M = 0.699 T). The moments within atomic spheres, whose radii are about 0.4 of each atom's shortest bond and so grow with it, are Ni 1.70, O 0.13 μB.", "No state is clearly lower than this one, of those found from seven collinear starts. On the structure relaxed from parallel spins, rougher runs with fewer k-points give the states these energies in meV per Ni, by the share of Ni–Ni pairs that are opposed: 1/4 at 2.87 Å and half at 4.97 Å, −0.7; parallel, 0; 1/3 at 2.87 Å and 2/3 at 4.97 Å, +2.5; 2/3 at 2.87 Å and 1/3 at 4.97 Å, +8.0. With the full k-points, and relaxed only where that promised a gain, the best other state lies 1.6 meV per Ni lower. That is within these runs' error, and here parallel spins are shown. The gap depends on the order: in LAK and on the same k-points, the other state, with opposed spins and no net moment, has a gap that is 0.32 eV wider. The list leaves out further states, from +9.7 up.", "Band gap (LAK): 2.81 eV, from the top of the valence bands at Γ in the majority spin to the bottom of the conduction bands at a point near k = (0.9, 0, 0) in the other. The least direct gap within one spin is 3.02 eV, at a point near k = (0.95, 0, 0). Here k is in the reciprocal axes of the conventional cell."]}, "run_times": {"this_calculation": ["VASP, LAK single point, 10 runs: from 63 s (14 atoms, 3×3×3 k-mesh, light settings) to 25 min (28 atoms, 32 k-points, spin-polarised, light settings) on 4 vCPUs (AMD EPYC), summing to 71 min.", "VASP, LAK single point (28 atoms, 108 k-points, spin-polarised): 8.4 min on 16 vCPUs (AMD EPYC).", "The learned potential PET-OMat, finite-difference Hessian to precondition DFT's relaxation (14 atoms): 9 s on 4 vCPUs (AMD EPYC).", "VASP, LAK relaxation (14 atoms, 4×4×4 k-mesh, spin-polarised, 3 steps): 4.9 min on 16 vCPUs (AMD EPYC).", "VASP, LAK single point with band energies (14 atoms, 6×6×6 k-mesh, bands at 56 k-points, spin-polarised): 8.0 min on 16 vCPUs (AMD EPYC).", "Together these used 10 vCPU-hours."]}}